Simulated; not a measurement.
{"formula": "MgBe2H6", "space_group": "Ibam", "property": "band gap", "method": {"name": "HSE06, without phonons or spin–orbit coupling, but for the values that name the coupling", "program": "dft"}, "values": {"band_gap_eV": 6.28, "gap_type": "direct", "valence_top_at": "Γ", "conduction_bottom_at": "Γ", "least_direct_gap_eV": 6.28, "band_gap_with_spin_orbit_eV": 6.28}, "structure": {"cell": {"a": 4.102, "b": 9.726, "c": 8.658}, "sites": [["Mg", "4a", 0, 0, 0.25], ["Be", "8j", 0.1837, 0.1766, 0], ["H", "8j", 0.1689, 0.8109, 0], ["H", "16k", 0.2267, 0.3959, 0.3652]], "relaxed_in": "r²SCAN", "starting_structure": "a calculated one from the Alexandria database"}, "ground_state": {"method": "r²SCAN", "program": "dft", "energy_above_hull_meV_per_atom": 22, "band_gap_eV": 5.57, "magnetic_order": "none"}, "notes_on_the_results": {"notes": ["Spin–orbit coupling doesn't change the gap in r²SCAN on this structure, and so is taken not to change HSE06's."], "on_the_method": {"known_error": "In our tests on 19 crystals other than halides to which it gave over 6 eV, HSE06 missed the measured gap, mostly an edge of absorption, by 0.65 eV on average, and was usually too narrow."}}, "run_times": {"this_property": ["HSE06 single point with band energies (18 atoms, 45 k-points, bands at 6 k-points): 7 s on 16 vCPUs (AMD EPYC).", "r²SCAN+SOC single point with band energies (18 atoms, 72 k-points, with a search for the band edges over many further k-points): 10 s on 16 vCPUs (Intel Xeon).", "Together these used 4.5 vCPU-minutes.", "Of these, the runs added for a study of the band edges with spin–orbit coupling (methods run: r²SCAN+SOC) used 2.7 vCPU-minutes.", "A calculation may also rest on runs that weren't added for it."]}}